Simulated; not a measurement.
{"property": "binding energies and charge levels of a defect pair", "host": "monoclinic ZrO₂", "formula": "ZrO2", "space_group": "P2_1/c", "defect": "Si on a site of Zr next to Y on a site of Zr", "symbol": "Si_Zr–Y_Zr", "method": "The defects' values and the gaps are calculated by DFT, and not measured. The main ones are the hybrid HSE06's, with PBE0's and r²SCAN's beside them where those were obtained. The program is the DFT code, a plane-wave PAW code, at 420 eV, with one mean-value k-point in each supercell. In every functional the cell is held at r²SCAN's lattice, and the host's sites and the distances between them are r²SCAN's. At each charge r²SCAN relaxed many starts in the small cell (sites, bonds made or broken, spins and random moves), and the best of those in the main cell. HSE06 then relaxed the best few at the charges that might be stable, with further starts where a carrier might settle on one atom. PBE0, whose gap is wider, relaxed HSE06's lowest states again. Charged cells have Kumagai and Oba's correction (Phys. Rev. B 89, 195205), by our own code, with the static permittivity. Band edges are the perfect crystal's in the same functional, a hybrid's from a coarse mesh plus r²SCAN's change to a fine one, and they aren't shifted to the measured gap. As a check of the size, r²SCAN's lowest structures were relaxed again in the large cell. There is no spin–orbit coupling, dispersion term or vibrational energy. Each run's spin is collinear and fixed. Open shells with no net spin were tried only on dangling bonds in a covalent crystal, or where some moments had turned over by themselves. Holes on separate anions were mostly tried only with parallel spins, so their net spin is undecided.", "known_error": "Against 60 measured levels of pairs, most of them in Si and none a deep one in an oxide, this method's HSE06 missed by 0.09 eV on average and by at most 0.42, so close levels or spins may be in the wrong order, and 14 of the 60 came out metastable or at or beyond a band's edge. Against 18 measured binding energies HSE06 missed by 0.21 eV on average and by at most 0.74, nearly always binding too strongly. Other functionals' values weren't checked against measurements. Levels in wide-gap oxides and nitrides are probably less sure, since they move with the share of exact exchange. The large cell moved about 95% of r²SCAN's levels and bindings by 0.09 eV or less, though it tends to move a layered host's further. Searching 61 defects again, with three times the random moves, found a lower state in HSE06 for 5 of them, by 0.2 to 0.5 eV, and at 7 of 183 stable charges.", "definitions": "The two parts are nearest neighbours of their kinds of site, and an interstitial lies beside its partner or on an atom beside it. A binding energy is the separate parts' energy less the pair's, so it's positive where they attract. At a fixed charge the parts share it in the cheapest way that their counted states allow, which may leave a hole (h⁺) or an electron (e⁻) to the crystal. At a given Fermi level each has its own stable charge, and electrons come and go at that level. A neutral defect is the lowest of its neutral state and its charged ones with their carriers given to the crystal, at the band's edge or self-trapped. Each charge has the lowest sites, shape and spin that were found for it, so a level may join states on unlike sites. Levels are thermodynamic. Stable charges, structures and unlabelled values are HSE06's. A level at or just beyond an edge is of a localised state, and may lie inside the real gap, above all where HSE06's is too narrow. Another functional's values are for the same charges, from its own valence band, and may lie outside its own gap. They're left out where no such state was obtained in it, or its lowest isn't counted. A state isn't counted if a carrier has over 30% of its weight spread on the far half of the atoms, so shallow, hydrogen-like levels are missing, and such a donor or acceptor shows as charged across the gap. Nor is one in which the host breaks down at an extreme charge, by joining its anions with more holes than the parts bring or by further atoms leaving their sites, though most that have a milder charge's shape do count, as do most pairs with v_O at +2. Such states weren't searched in full. A state's energy is its cell's less the perfect cell's, with its electrons exchanged at the valence band's top and no reservoir for its atoms. Its nearest atoms are in Å from its middle. An atom's moment is the spin in its share of the cell, which can be a neighbour's dangling bond's. A small v is a vacancy.", "notes_with_values_in_HSE06_unless_they_name_another_method": ["Some of these results are doubtful; see the notes after them."], "band_gap_eV": {"HSE06": 5.21, "PBE0": 5.97, "r2SCAN": 4.16}, "binding_energies": {"at_fixed_charge": [{"reaction": "Si_Zr(+1) + Y_Zr(0) → Si_Zr–Y_Zr(+1)", "doubt": "Undecided, since in HSE06 it would move by +0.5 eV with the rearranged states that aren't counted.", "binding_eV": {"HSE06": 0.59, "PBE0": 0.59}}, {"reaction": "Si_Zr(+1) + Y_Zr(-1) → Si_Zr–Y_Zr(0)", "binding_eV": {"HSE06": 0.52, "PBE0": 0.51, "r2SCAN": 0.57, "r2SCAN_in_the_large_cell": 0.56}}, {"reaction": "Si_Zr(0) + Y_Zr(-1) → Si_Zr–Y_Zr(-1)", "binding_eV": {"HSE06": 0.45, "PBE0": 0.45, "r2SCAN": 0.39, "r2SCAN_in_the_large_cell": 0.35}}, {"reaction": "Si_Zr(-2) + Y_Zr(-1) → Si_Zr–Y_Zr(-3)", "binding_eV": {"HSE06": -0.13, "PBE0": -0.13, "r2SCAN": -0.13, "r2SCAN_in_the_large_cell": -0.11}}], "by_fermi_level_in_HSE06": [{"fermi_level": "the host's own trapped hole's", "reaction": "Si_Zr(+1) + Y_Zr(+1) + e⁻ → Si_Zr–Y_Zr(+1)", "binding_eV": {"HSE06": 0.46}}, {"fermi_level": "mid-gap", "reaction": "Si_Zr(0) + Y_Zr(-1) → Si_Zr–Y_Zr(-1)", "binding_eV": {"HSE06": 0.45}}, {"fermi_level": "the conduction band's bottom", "reaction": "Si_Zr(-2) + Y_Zr(-1) → Si_Zr–Y_Zr(-3)", "binding_eV": {"HSE06": -0.13}}], "between_neutral_defects_in_HSE06": {"binding_eV": {"HSE06": 0.8}, "with_their_carriers_in_the_crystal": []}}, "stable_charges_in_HSE06": [1, 0, -1, -3], "charge_transition_levels": [{"transition": "(+1/0)", "above_valence_band_eV": {"HSE06": 0.55, "PBE0": 0.94}, "below_conduction_band_in_HSE06_eV": 4.66}, {"transition": "(0/-1)", "above_valence_band_eV": {"HSE06": 0.83, "PBE0": 1.21, "r2SCAN": 0.33, "r2SCAN_in_the_large_cell": 0.35}, "below_conduction_band_in_HSE06_eV": 4.38}, {"transition": "(-1/-3)", "above_valence_band_eV": {"HSE06": 5.07, "PBE0": 5.47, "r2SCAN": 4.33, "r2SCAN_in_the_large_cell": 4.32}, "below_conduction_band_in_HSE06_eV": 0.13}], "levels_of_metastable_charges_between": [{"transition": "(-1/-2)", "above_valence_band_eV": {"HSE06": 5.12, "r2SCAN": 4.24}, "below_conduction_band_in_HSE06_eV": 0.09}, {"transition": "(-2/-3)", "above_valence_band_eV": {"HSE06": 5.03, "r2SCAN": 4.42}, "below_conduction_band_in_HSE06_eV": 0.18}], "parts_alone": {"Si_Zr": {"stable_charges_in_HSE06": [1, 0, -1, -2], "charge_transition_levels": [{"transition": "(+1/0)", "above_valence_band_eV": {"HSE06": 0.76, "PBE0": 1.15, "r2SCAN": 0.15, "r2SCAN_in_the_large_cell": 0.14}, "below_conduction_band_in_HSE06_eV": 4.45}, {"transition": "(0/-1)", "above_valence_band_eV": {"HSE06": 4.74, "PBE0": 5.12, "r2SCAN": 3.94, "r2SCAN_in_the_large_cell": 3.98}, "below_conduction_band_in_HSE06_eV": 0.47}, {"transition": "(-1/-2)", "above_valence_band_eV": {"HSE06": 4.83, "PBE0": 5.23, "r2SCAN": 4.2, "r2SCAN_in_the_large_cell": 4.2}, "below_conduction_band_in_HSE06_eV": 0.38}]}, "Y_Zr": {"stable_charges_in_HSE06": [1, 0, -1], "charge_transition_levels": [{"transition": "(+1/0)", "above_valence_band_eV": {"HSE06": 0.31, "PBE0": 0.68}, "below_conduction_band_in_HSE06_eV": 4.9}, {"transition": "(0/-1)", "above_valence_band_eV": {"HSE06": 0.48, "PBE0": 0.86}, "below_conduction_band_in_HSE06_eV": 4.73}]}}, "states": [{"method": "HSE06", "charge": 1, "stable_for_fermi_levels_eV": [0.0, 0.55], "net_spin_μB": 2, "structure": "One Si lies 0.57 Å from a 7-fold site of Zr, with 4 O at 1.62 to 1.67 Å. One Y lies on a 7-fold site of Zr, with 7 O at 2.15 to 2.51 Å. Those two atoms are 3.06 Å apart. Of the host's other atoms, these have drawn apart: Zr–O from 2.27 to 3.08 Å. Its largest moments, in μB, are 0.75 on O, 0.63 on O, 0.32 on O and 0.20 on O.", "energy_eV": {"HSE06": 3890.856}, "of_which_Kumagai_Oba_correction_eV": -0.048, "nearest_atoms": ["Si 0.94 0.21 1.19", "Y -0.94 -0.21 -1.19", "O -0.23 -0.86 0.89", "O 0.31 1.55 1.90", "O 2.06 -0.55 2.15", "O 1.19 0.81 -0.35", "O 0.28 -1.82 -1.93", "O -1.74 1.32 -2.59", "O -2.56 -1.42 -0.11", "O -2.14 -1.33 -2.84", "O -2.11 1.36 0.11", "O 2.78 1.39 2.85", "O 3.31 1.37 -0.03", "O 2.77 -1.56 -0.28"], "next_state_found": {"method": "HSE06", "higher_by_eV": {"HSE06": 0.12}, "net_spin_μB": 2, "structure": "One Si lies 0.42 Å from a 7-fold site of Zr, with 6 O at 1.76 to 1.89 Å. One Y lies on a 7-fold site of Zr, with 7 O at 2.16 to 2.58 Å. Those two atoms are 4.11 Å apart. Its largest moments, in μB, are 0.89 on O and 0.78 on O."}}, {"method": "HSE06", "charge": 0, "stable_for_fermi_levels_eV": [0.55, 0.83], "net_spin_μB": 1, "structure": "One Si lies 0.86 Å from a 7-fold site of Zr, with 4 O at 1.63 to 1.68 Å. One Y lies on a 7-fold site of Zr, with 7 O at 2.14 to 2.40 Å. Those two atoms are 3.97 Å apart. Its largest moments, in μB, are 0.62 on O and 0.35 on O.", "energy_eV": {"HSE06": 3891.406}, "of_which_Kumagai_Oba_correction_eV": 0, "nearest_atoms": ["Si 1.16 -1.55 -0.44", "Y -1.16 1.55 0.44", "O 0.28 -0.18 -0.37", "O 0.54 -2.56 0.68", "O 0.62 -2.02 -1.93", "O 2.75 -1.99 -0.77", "O 0.62 2.70 0.81", "O -0.39 0.84 2.41", "O -1.99 3.12 -1.01", "O -2.85 0.40 1.48", "O -2.33 0.47 -1.24", "O -2.40 3.17 1.69", "Zr -0.89 -0.59 -2.27", "O 2.87 -2.24 1.89", "O 2.91 0.71 -1.31", "Zr 2.09 -3.30 -2.69", "O 2.56 0.55 1.57", "O 4.58 0.88 2.32"], "next_state_found": {"method": "HSE06", "higher_by_eV": {"HSE06": 0.02}, "net_spin_μB": 1, "structure": "One Si lies 0.55 Å from a 7-fold site of Zr, with 4 O at 1.63 to 1.69 Å. One Y lies on a 7-fold site of Zr, with 7 O at 2.14 to 2.55 Å. Those two atoms are 3.11 Å apart. Its largest moments, in μB, are 0.71 on O and 0.25 on O."}}, {"method": "HSE06", "charge": -1, "stable_for_fermi_levels_eV": [0.83, 5.07], "net_spin_μB": 0, "structure": "One Si lies 0.83 Å from a 7-fold site of Zr, with 4 O at 1.63 to 1.69 Å. One Y lies on a 7-fold site of Zr, with 7 O at 2.14 to 2.40 Å. Those two atoms are 3.95 Å apart.", "energy_eV": {"HSE06": 3892.233}, "of_which_Kumagai_Oba_correction_eV": 0.203, "nearest_atoms": ["Si 1.16 -1.54 -0.43", "Y -1.16 1.54 0.43", "O 0.25 -0.19 -0.39", "O 0.55 -2.56 0.68", "O 0.64 -2.02 -1.93", "O 2.75 -2.00 -0.77", "O 0.59 2.71 0.81", "O -0.43 0.84 2.42", "O -1.99 3.11 -1.02", "O -2.87 0.38 1.48", "O -2.34 0.46 -1.25", "O -2.41 3.16 1.69", "Zr -0.89 -0.60 -2.27", "O 2.90 0.68 -1.29", "O 2.90 -2.25 1.88", "Zr 2.09 -3.32 -2.68"], "next_state_found": {"method": "HSE06", "higher_by_eV": {"HSE06": 0.13}, "net_spin_μB": 0, "structure": "One Si lies 0.56 Å from a 7-fold site of Zr, with 4 O at 1.63 to 1.69 Å. One Y lies on a 7-fold site of Zr, with 7 O at 2.16 to 2.36 Å. Those two atoms are 3.03 Å apart."}}, {"method": "HSE06", "charge": -2, "stable_for_fermi_levels_eV": null, "net_spin_μB": 1, "structure": "One Si lies 0.67 Å from a 7-fold site of Zr, with 3 O at 1.64 to 1.69 Å. One Y lies on a 7-fold site of Zr, with 7 O at 2.16 to 2.38 Å. Those two atoms are 3.76 Å apart. Its largest moments, in μB, are 0.60 on Si.", "energy_eV": {"HSE06": 3897.354}, "of_which_Kumagai_Oba_correction_eV": 0.574}, {"method": "HSE06", "charge": -3, "stable_for_fermi_levels_eV": [5.07, 5.21], "net_spin_μB": 0, "structure": "One Si lies 0.54 Å from a 7-fold site of Zr, with 3 O at 1.72 to 1.83 Å. One Y lies on a 7-fold site of Zr, with 7 O at 2.17 to 2.39 Å. Those two atoms are 3.73 Å apart.", "energy_eV": {"HSE06": 3902.381}, "of_which_Kumagai_Oba_correction_eV": 1.091, "nearest_atoms": ["Si 1.20 -1.40 -0.28", "Y -1.20 1.40 0.28", "O -0.19 -0.41 -0.44", "O 0.47 -2.77 0.56", "O 0.89 -2.01 -1.97", "O 0.64 2.50 0.62", "O -1.95 2.94 -1.19", "O -0.42 0.69 2.29", "O -2.85 0.20 1.32", "O -2.38 3.00 1.53", "O -2.43 0.29 -1.45", "O 3.50 -2.53 -1.34", "O 2.52 0.43 1.49", "O 2.99 0.50 -1.46", "O 2.98 -2.45 1.71", "Zr -0.82 -0.81 -2.37"], "next_state_found": {"method": "HSE06", "higher_by_eV": {"HSE06": 0.05}, "net_spin_μB": 0, "structure": "One Si lies 0.50 Å from a 7-fold site of Zr, with 3 O at 1.76 to 1.78 Å. One Y lies on a 7-fold site of Zr, with 7 O at 2.18 to 2.37 Å. Those two atoms are 3.02 Å apart."}}], "search": {"charges_tried": [-5, -4, -3, -2, -1, 0, 1, 2], "r2SCAN_relaxations_in_the_small_cell": 483, "r2SCAN_relaxations_in_the_main_cell": 68, "HSE06_relaxations": 47}, "host_crystal": {"lattice": "relaxed in r²SCAN", "primitive_cell_Å": ["5.1540 0.0000 -0.0098", "0.0000 5.2256 0.0000", "-0.8618 0.0000 5.2606"], "atoms_Å": ["Zr 0.9036 0.2201 1.5249", "Zr 3.3885 5.0055 3.7259", "Zr 3.8195 2.8328 1.0956", "Zr 0.4727 2.3927 4.1552", "O -0.1904 3.8812 2.7459", "O 4.4826 1.3444 2.5049", "O 4.0516 1.2684 5.1352", "O 0.2405 3.9572 0.1156", "O 1.6574 0.8734 3.4432", "O 2.6348 4.3522 1.8076", "O 2.2039 3.4861 4.4379", "O 2.0883 1.7394 0.8129"], "static_permittivity_in_r2SCAN_xx_yy_zz": [22.5, 21.0, 16.8], "supercells": {"small": {"atoms": 72, "nearest_image_Å": 9.6}, "main": {"atoms": 144, "nearest_image_Å": 12.5, "matrix": [[-1, -2, -1], [1, -2, 1], [-2, 1, 1]], "k_point": [0.23, -0.23, 0.208]}, "large": {"atoms": 288, "nearest_image_Å": 16}}}, "notes_on_the_results": {"notes_with_values_in_HSE06_unless_they_name_another_method": ["Si_Zr–Y_Zr(-3) has more electrons than such parts usually hold, near the conduction band, so some may be the host's own.", "Si_Zr–Y_Zr(+1) has a state in which atoms of the host have joined or left their sites to take the further holes, which isn't counted. It would lie under the less positive charges for a Fermi level below 1.23 eV. The state that is given lies 1.08 eV above it.", "Si_Zr(-2) has more electrons than such parts usually hold, near the conduction band, so some may be the host's own.", "Y_Zr(+1) has a state in which atoms of the host have joined or left their sites to take the further holes, which isn't counted. It would lie under the less positive charges for a Fermi level below 0.91 eV. The state that is given lies 1.03 eV above it.", "Y_Zr(+2) has a state in which atoms of the host have joined or left their sites to take the further holes, which isn't counted. It would lie under the less positive charges for a Fermi level below 0.67 eV.", "In HSE06 the host traps a hole by itself, 0.17 eV from the band's edge, so a further one that a defect holds no more than 0.05 eV deeper isn't counted."]}, "run_times": ["search of many r²SCAN relaxations, four at a time, in the small cell, 10 runs (72 atoms): 729 to 1,846 s each on 16 vCPUs (AMD EPYC, Intel Xeon).", "r²SCAN relaxation, in the main cell, 70 runs: 39 to 379 s each on 8 vCPUs (AMD EPYC, Intel Xeon).", "HSE06 band edges, in the primitive cell (12 atoms): 15 s on 32 vCPUs (AMD EPYC).", "r²SCAN band edges, in the primitive cell, 2 runs (12 atoms): 4 to 33 s each on 32 vCPUs (AMD EPYC).", "HSE06 relaxation, in the main cell, 48 runs: 6 to 26 s each on one H100.", "r²SCAN relaxation, in the large cell, 6 runs: 4 to 19 s each on one H100.", "PBE0 relaxation, in the main cell, 6 runs: 6 to 14 s each on one H100.", "PBE0 band edges, in the primitive cell (12 atoms): 13 s on 32 vCPUs (AMD EPYC)."]}